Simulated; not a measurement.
{"formula": "Ba2ScAlTe5", "space_group": "Cmc2_1", "property": "spin–orbit splittings at the band edges", "method": {"name": "r²SCAN with spin–orbit coupling", "program": "dft", "known_error": "In our tests on 11 semiconductors with no atom heavier than tellurium, r²SCAN's split-off energies were typically 5% under the measured ones (in Carrier and Wei, arXiv:cond-mat/0403409), while its gaps are usually too narrow, and its spin splittings have had only one test against measurement (Sakano et al., arXiv:1205.3005)."}, "notes": ["The bands, and so the gap, were made self-consistent with spin–orbit coupling, with no atom moved.", "Coordinates of k are in the reciprocal axes of the conventional cell.", "The remaining notes are on the crystal's structure and ground state.", "The gap in r²SCAN+rVV10 is typically 20 to 30% too narrow, by our tests.", "With spin–orbit coupling a gap in r²SCAN+rVV10 is usually too narrow, so it needn't be nearer the real one than the gap without."], "caution": "Some of these results are doubtful; see the notes after them.", "values": {"r²SCAN_gap_without_the_coupling_eV": 1.26, "r²SCAN_gap_with_the_coupling_eV": 1.02, "valence_top_at": "Γ", "conduction_bottom_at": "zone-boundary point k = (0, 1, 0)", "valence_spin_splitting_meV": 0, "valence_spin_splitting_coefficient_α_eV_Å": "under 0.05", "conduction_spin_splitting_meV": 0, "conduction_spin_splitting_coefficient_α_eV_Å": 0.05}, "structure": {"cell": {"a": 4.408, "b": 19.972, "c": 14.038}, "sites": [["Ba", "4a", 0, 0.1219, 0], ["Ba", "4a", 0, 0.1288, 0.3675], ["Sc", "4a", 0, 0.2065, 0.6626], ["Al", "4a", 0, 0.4367, 0.2573], ["Te", "4a", 0, 0.0496, 0.6493], ["Te", "4a", 0, 0.2952, 0.0271], ["Te", "4a", 0, 0.3093, 0.3109], ["Te", "4a", 0, 0.3479, 0.6819], ["Te", "4a", 0, 0.5004, 0.4161]], "relaxed_in": "r²SCAN+rVV10", "starting_structure": "a calculated one from the Alexandria database"}, "ground_state": {"method": "r²SCAN+rVV10", "program": "dft", "energy_above_hull_meV_per_atom": 7, "magnetic_order": "none"}, "notes_on_the_results": {"notes": ["Without the coupling, the valence edge at Γ has three levels within 64 meV. With it, the second pair of levels there lies 62 meV lower than the first, and the third 399 meV lower. The closest fit to one threefold level has a split-off energy of 365 meV. That doesn't count as a value, since without the coupling another level lies only 255 meV beyond them, and may be among those pairs.", "Without the coupling, the conduction edge isn't a threefold level that lies clear of the other bands, so it gets no split-off energy.", "Spins at the valence edge: the band's two branches lie within 1 meV of each other. Near Γ they have no splitting that is linear in k, or one with a coefficient under 0.05 eV Å. The fit gives about 0.010, which is too small to be resolved here.", "Spins at the conduction edge: the band's two branches lie within 1 meV of each other. Near the zone-boundary point k = (0, 1, 0) they part by 2αk, with a linear coefficient α of 0.05 eV Å along [1 0 0] and next to nothing across it. The spins keep mostly to one axis, along [0 1 0]. Their component along it makes up 100% of their squared length, with each direction of k weighted by its splitting squared. Rashba's pattern makes up 56% of the spins' squared length, with the same weights."]}, "run_times": {"this_property": ["r²SCAN single point, 2 runs (18 atoms): 23 s (20 k-points) and 63 s (80 k-points) on 4 vCPUs (AMD EPYC).", "r²SCAN single point with band energies (18 atoms, 20 k-points, bands at 54 k-points): 40 s on 16 vCPUs (AMD EPYC).", "r²SCAN single point with band energies (18 atoms, 20 k-points, bands at 10 k-points): 38 s on 4 vCPUs (AMD EPYC).", "r²SCAN+SOC single point with band energies (18 atoms, 20 k-points, with a search for the band edges over many further k-points): 2.6 min on 16 vCPUs (AMD EPYC).", "Together these used 61 vCPU-minutes."]}}